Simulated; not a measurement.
{"formula": "V4O3F9", "space_group": "C2", "property": "surface energy and band edges", "of": {"face": "(1 1 0)", "terminations": ["F, with VF at 0.35 Å beneath it as cut", "2 F, with V at 0.88 Å and 2 F at 1.54 Å beneath it as cut"]}, "method": {"name": "r²SCAN+U (U = 1 eV on V) on a slab", "program": "dft"}, "notes": ["The cut parts a slightly buckled plane of atoms, and a face that ends in the whole plane can have very different values.", "The cut breaks 11.1 V–F (1.95 to 2.03 Å) bonds per nm², for the two new faces together.", "The slab's two sides differ, so its energy and stress are their means, and any pair of numbers is in the order of the terminations.", "With a U, the d or f electrons at a face may have several states, and no other was sought.", "The slab is bare and stoichiometric. A learned potential (PET-OMat) chose its cut.", "The remaining notes are on the crystal's structure and ground state.", "In our tests on five chlorides and bromides, the gap in r²SCAN with a U was up to 1.5 eV too narrow. We have tested no fluoride, whose gap may be several eV too narrow.", "r²SCAN+U can choose the wrong magnetic order, or give one to a crystal that really has none.", "A U can give moments to a compound with one d electron that really has none, as it does the metal SrVO₃, and VO₂, whose ions really pair."], "caution": "Some of these results are doubtful; see the notes after them.", "values": {"mean_surface_energy_J_per_m2": null, "ionisation_energy_eV": null, "electron_affinity_eV": null}, "structure": {"cell": {"a": 9.252, "b": 5.111, "c": 8.854, "beta": 108.22}, "sites": [["V", "4c", 0.1126, 0, 0.879], ["V", "4c", 0.1191, 0.4568, 0.3708], ["O", "2a", 0, 0.0741, 0], ["O", "4c", 0.0108, 0.2037, 0.2959], ["F", "2b", 0, 0.5856, 0.5], ["F", "4c", 0.0035, 0.6882, 0.201], ["F", "4c", 0.2388, 0.8999, 0.7473], ["F", "4c", 0.2434, 0.7855, 0.4485], ["F", "4c", 0.2465, 0.2929, 0.9499]], "relaxed_in": "r²SCAN+U (U = 1 eV on V)", "starting_structure": "a calculated one from the Materials Project", "slab": {"atoms": 160, "thickness_A": 22.1, "surface_cell": {"a": 8.98, "b": 10.57, "gamma": 108.6}}}, "ground_state": {"method": "r²SCAN+U", "program": "dft", "energy_above_hull_meV_per_atom": 5, "magnetic_order": "antiferromagnetic"}, "notes_on_the_results": {"notes": ["As cut, the slab has an electric field inside, from a polar cut or from charge that passes between its sides, and it wasn't relaxed. Another termination of this face needn't have one. Such a field tilts a slab's levels, and makes its energy depend on its thickness. So its figures are unreliable, and none is given as a value."], "on_the_method": {"known_error": "None applies, since it gives no value."}}, "run_times": {"this_property": ["The learned potential PET-OMat, first guess at the structure, which DFT may not use (32 atoms): 8 s on 4 vCPUs (Intel Xeon).", "The learned potential PET-OMat, screening and relaxations of candidate slabs, 5 runs: from 98 s (at most 96 atoms, 1 face) to 6.2 min (at most 96 atoms, 9 faces) on 16 vCPUs (Intel Xeon), summing to 20 min.", "r²SCAN+U single point, 17 runs (spin-polarised): from 27 s (64 atoms, 8 k-points, cell with vacuum) to 51 min (160 atoms, 12 k-points, cell with vacuum) on 16 vCPUs, summing to 2.6 h.", "r²SCAN+U single point, 3 runs (spin-polarised, cell with vacuum): from 23 min (96 atoms, 77 k-points) to 62 min (160 atoms, 42 k-points) on 32 vCPUs (Intel Xeon), summing to 2.0 h.", "r²SCAN+U relaxation in a fixed cell, 12 runs (spin-polarised): from 4.7 min (32 atoms, 96 k-points, 10 steps) to 29 min (96 atoms, 10 k-points, cell with vacuum, 15 steps) on 16 vCPUs (Intel Xeon), summing to 3.1 h.", "r²SCAN+U single point with band energies, 2 runs (spin-polarised): 31 s (32 atoms, 64 k-points, bands at 1 k-point) and 9.0 min (96 atoms, 24 k-points, bands at 22 k-points, cell with vacuum) on 16 vCPUs (Intel Xeon).", "r²SCAN+U single point with band energies (32 atoms, 16 k-points, bands at 1 k-point, spin-polarised): 42 s on 4 vCPUs (Intel Xeon).", "HSE06 single point with band energies (32 atoms, 16 k-points, bands at 4 k-points, spin-polarised): 1.7 min on 16 vCPUs (Intel Xeon).", "HSE06 single point, with its SCF unconverged (64 atoms, 8 k-points, spin-polarised, cell with vacuum): 13 min on 16 vCPUs (AMD EPYC).", "HSE06 single point, unfinished (64 atoms, 8 k-points, spin-polarised, cell with vacuum): 20 h on 16 vCPUs (Intel Xeon).", "Together these used 488 vCPU-hours.", "These runs were for 7 cuts of its faces together."]}}